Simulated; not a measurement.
{"property": "capture of carriers at a defect's level", "host": "bixbyite In₂O₃", "formula": "In2O3", "space_group": "Ia-3", "defect": "F on a site of O next to N on a site of O", "symbol": "F_O–N_O", "level": "(+3/+2)", "series": ["Capture at the levels of F_O–N_O in bixbyite In₂O₃", "Capture at the (+3/+2) level of F_O in bixbyite In₂O₃, alone and with a neighbouring defect", "Capture at the (+3/+2) level of N_O in bixbyite In₂O₃, alone and with a neighbouring defect"], "method": "Every value is calculated by DFT, and not measured, in our plane-wave PAW DFT code. Each is under its method's name: the screened hybrid HSE06; DD-r²SCAN, which is r²SCAN with a share of 1/ε∞ = 0.232 of unscreened exact exchange; the middle-range hybrid HISS; or plain r²SCAN, whose gap is too narrow. The cell has 160 sites, on r²SCAN's lattice, with one mean-value k-point and smooth cutoffs centred on 510 eV (HSE06 and HISS) and 570 eV (DD-r²SCAN and r²SCAN). Each charge's start came from a search of many sites, shapes and spins in r²SCAN and HSE06, on an earlier build. HSE06 relaxed those starts. To find two states that a downhill path joins, one charge's structure is then given the other charge and relaxed. Each method relaxed both states at those spins, and followed each along the line through the minima, with closed shells kept unpolarised. Lower electronic states were searched for at both minima's structures, and not at the other points. The points take a looser SCF tolerance than the default, which moved a test's energy by under 0.2 meV. Where the carrier leaves its orbital on the defect, the difference of the two curves is extended as a straight line. Levels have Kumagai and Oba's correction (Phys. Rev. B 89, 195205), and count from that method's own band edges. The ions beyond the cell are added, as a second vibration that a point charge displaces, to the relaxation energies, Huang–Rhys factors, light, barriers and cross-sections. Cross-sections follow Alkauskas, Yan and Van de Walle (Phys. Rev. B 90, 075202), on each method's anharmonic curves. All take HSE06's electron–phonon coupling with the bands within 26 meV of the edge, uncorrected for the cell's charge, and a point charge's Sommerfeld factor at HSE06's harmonic mean mass. That analysis is by our own code. There is no spin–orbit coupling, dispersion term, vibrational entropy or narrowing of the gap by vibrations.", "lab_check": {"result": "This kind missed most of the marks that were set before it was compared with measurements. Only its levels passed. The figures are HSE06's, mostly for Si, Ge and GaN, and no gate oxide or silicon nitride was checked.", "levels": "Passed in HSE06 and DD-r²SCAN, and missed in the other two. 55 of 57 were found, and missed by 0.13 eV on average (10% of the gap), and by up to 0.67. DD-r²SCAN's missed by 0.13, HISS's by 0.18 and r²SCAN's by 0.28. Differences within a host missed by 0.14 eV, which is 90% of their mean size, though those over 0.2 eV had the right sign in 93% of pairs. The only three in oxides (Ga₂O₃ and ZnO) were all about 0.4 eV too shallow (34 to 71% of their depth). HSE06's gaps of GaN and AlN are 8% too narrow, and the other hybrids' 5 to 16% too wide. Oxides' gaps may be further off.", "relaxation_energies": "Missed. 20 were too large by 0.17 eV on average (53% of the measured mean), as an offset and not a factor, and the other hybrids' were larger still. In GaN about 0.07 eV of that comes from how the measured ones are defined. Changes within a host were good to 28%, and those over 0.1 eV had the right sign in 96% of pairs. Ten phonon energies were 37% too low, largely as they leave out the ions beyond the cell.", "light": "Missed. All 16 energies were too low, by 0.45 eV on average (17%; DD-r²SCAN's missed by 12% and HISS's by 11%) and by up to 1.3 in ZnO, though changes over 0.2 eV within a host all had the right sign. Ten widths in GaN were within 11% on average, but their order was unreliable.", "cross_sections": "Missed badly. 30 of 44 got a value. The 16 that release under three times their relaxation energy were off by a median factor of 10, and by up to 10⁵. The other 14 were off by a median factor of about 6,000, and by up to 10¹⁰ or more, nearly all too low, as were all 7 at attractive centres.", "barriers": "Missed. The cross-sections' own had a value for only 11, which missed by 0.02 eV on average, or as much as their size. Of the 16 classical barriers on the curves, 8 were under 0.1 eV, and the rest were 0.12 to 2.3 eV. So a high barrier or a small cross-section here doesn't show that the real capture is slow."}, "known_error": "A random sample, of 69 levels of 25 defects, was repeated in HSE06 in a cell about twice as large, at one k-point. In gaps over 2 eV the levels moved by 0.3% of the gap on average, the relaxation energies by 1.5% of their mean and the barriers by 5% of theirs. In narrower gaps those were 1.3%, 7% and 27%, the last mostly in a few cases. Cross-sections typically moved under twofold, but at worst by over 10⁵ (in Ge). By the later, fuller set of those repeats, about one in nine distances between the minima, and one in seven Huang–Rhys factors, moved by 10% or more. Searching 26 crossings in all coordinates changed their barriers by about 20% of their mean, and lowered 5 by over 0.1 eV. In a small cell, VASP's HSE06 repeated 172 sums of the two relaxation energies to 0.3% of their mean in the wider gaps, and to 0.5% in the narrower. In one more it ended in another electronic state, and was 55% higher. A barrier that rests on an extended curve is rough. Searching 61 defects again, with three times the random moves, found a lower state at 7 of their 183 stable charges (4%).", "definitions": "Q is the mass-weighted distance along the straight line from the higher charge's minimum (x = 0) to the lower's (x = 1). A charge's relaxation energy is its energy at the other's structure above its own minimum. Its phonon energy is from the cell's curvature along Q about that minimum, and its Huang–Rhys factor counts the phonons in its relaxation. A barrier on the curves is the least classical energy at which the two states meet, with the carrier at its band's edge. Tunnelling or a crossing off the line can make a real activation energy far lower, and a repulsive centre's field adds to it. Marcus's is (released − λ)²/4λ, for the mean relaxation energy λ, where the two are within twofold. A capture is inverted if it releases more than the final charge's relaxation energy. Light's energies are vertical ones, between the level and that band's edge. They're given where they lie in the gap and both charges keep the carrier on the defect, and don't show that it glows. A width is at half height, for a Gaussian. It takes one vibration along the line for all those in the cell, and so is narrower than they would give wherever soft and stiff ones both take part. A cross-section is for direct capture by many phonons alone, into one final structure, and is the coefficient over √(3kT/m), with the density-of-states mass. It leaves out capture through excited or hydrogen-like states, other vibrations, Auger capture and light, so a real one can be far larger. The carrier is taken to be in its band, though many oxides trap holes by themselves. A host's atom between the sites, with an empty site beside it, has sometimes just swung aside by about 1 Å, with its bonds whole. A small v is a vacancy.", "notes_with_values_in_HSE06_unless_they_name_another_method": ["In this host HSE06 traps a hole with no defect, about 0.12 eV from its band's edge. So a defect binds one only by as much as its level is deeper than that.", "Some of these results are doubtful; see the notes after them."], "band_gap_eV": {"HSE06": 2.6, "DD-r²SCAN": 3.52, "HISS": 3.55, "r²SCAN": 1.67}, "level_above_valence_band_eV": {"HSE06": 1.08, "DD-r²SCAN": 1.61, "HISS": 1.69, "r²SCAN": 0.28}, "distance_between_the_minima_u½Å": {"HSE06": 3.64, "DD-r²SCAN": 3.62, "HISS": 4.0, "r²SCAN": 3.1}, "longest_move_of_an_atom_Å": {"HSE06": 0.3, "DD-r²SCAN": 0.3, "HISS": 0.36, "r²SCAN": 0.22}, "part_of_each_relaxation_energy_from_ions_beyond_the_cell_eV": 0.22, "states": [{"charge": 3, "net_spin_μB": 1, "structure_in_HSE06": "One F lies on a 4-fold site of O, with 4 In at 2.23 to 2.47 Å, 1 N at 2.68 Å and 4 O at 2.78 to 2.83 Å. One N lies 0.73 Å from a 4-fold site of O, with 1 O at 1.37 Å and 3 In at 2.23 to 2.49 Å. One O lies between the sites, with 1 N at 1.37 Å and 3 In at 2.16 to 2.67 Å. A 4-fold site of O is empty, 4.55 Å from the F, 2.42 Å from the N and 1.06 Å from the O.", "relaxation_is_a_rough_one_from_an_extended_curve_in": "r²SCAN", "relaxation_energy_eV": {"HSE06": 1.31, "DD-r²SCAN": 1.41, "HISS": 1.52, "r²SCAN": 1.07}, "phonon_energy_meV": {"HSE06": 25, "DD-r²SCAN": 26, "HISS": 24, "r²SCAN": 29}, "Huang_Rhys_factor": {"HSE06": 46.0, "DD-r²SCAN": 48.0, "HISS": 58.0, "r²SCAN": 32.0}}, {"charge": 2, "net_spin_μB": 0, "structure_in_HSE06": "One F lies on a 4-fold site of O, with 4 In at 2.21 to 2.47 Å and 4 O at 2.76 to 2.82 Å. One N lies 0.71 Å from a 4-fold site of O, with 1 O at 1.55 Å and 3 In at 2.15 to 2.23 Å. Those two atoms are 2.90 Å apart. Of the host's other atoms, these have drawn apart: In–O from 2.23 to 3.20 Å.", "relaxation_energy_eV": {"HSE06": 1.47, "DD-r²SCAN": 1.55, "HISS": 1.62, "r²SCAN": 1.29}, "phonon_energy_meV": {"HSE06": 33, "DD-r²SCAN": 34, "HISS": 34, "r²SCAN": 33}, "Huang_Rhys_factor": {"HSE06": 41.0, "DD-r²SCAN": 43.0, "HISS": 45.0, "r²SCAN": 35.0}}], "electron_capture": {"reaction": "F_O–N_O(+3) + e⁻ → F_O–N_O(+2)", "centre": "attractive", "energy_released_eV": {"HSE06": 1.52, "DD-r²SCAN": 1.91, "HISS": 1.85, "r²SCAN": 1.39}, "barrier_rests_on_an_extended_curve_in": "HSE06 and r²SCAN", "barrier_on_the_curves_eV": {"HSE06": 0.0, "DD-r²SCAN": 0.03, "HISS": 0.01, "r²SCAN": 0.0}, "Marcus's_barrier_eV": {"HSE06": 0.0, "DD-r²SCAN": 0.03, "HISS": 0.01, "r²SCAN": 0.01}, "emitted_light_eV": {"HSE06": 0.05, "DD-r²SCAN": 0.36, "HISS": 0.23, "r²SCAN": 0.1}, "absorbed_light_that_frees_the_carrier_eV": {"DD-r²SCAN": 3.32, "HISS": 3.37}, "direct_multiphonon_cross_section_at_300_K_cm²": {"HSE06": 2.1e-14, "DD-r²SCAN": 1.1e-14, "HISS": 2.1e-14, "r²SCAN": 1.6e-14}, "its_range_among_the_hybrids_in_decades": 0.3, "in_HSE06": {"coupling_eV_per_u½Å": 0.0079, "coupling_taken_at": "F_O–N_O(+2)", "Sommerfeld_factor_at_300_K": 22.0, "coefficient_at_300_K_cm³_per_s": 5.2e-07, "cross_section_cm²": {"150 K": 5e-14, "450 K": 1.2e-14}, "its_activation_energy_near_300_K_eV": -0.03}}, "hole_capture": {"reaction": "F_O–N_O(+2) + h⁺ → F_O–N_O(+3)", "centre": "repulsive", "energy_released_eV": {"HSE06": 1.08, "DD-r²SCAN": 1.61, "HISS": 1.69, "r²SCAN": 0.28}, "barrier_on_the_curves_eV": {"HSE06": 0.01, "DD-r²SCAN": 0.01, "HISS": 0.01}, "Marcus's_barrier_eV": {"HSE06": 0.02, "DD-r²SCAN": 0.0, "HISS": 0.0, "r²SCAN": 0.17}, "emitted_light_eV": {"DD-r²SCAN": 0.2, "HISS": 0.17}, "absorbed_light_that_frees_the_carrier_eV": {"HSE06": 2.55, "DD-r²SCAN": 3.16, "HISS": 3.32, "r²SCAN": 1.56}, "doubts_on_the_cross_section": "A point charge overstates the repulsion of so heavy or weakly screened a carrier.", "direct_multiphonon_cross_section_at_300_K_cm²": {"HSE06": "under 1e-24", "DD-r²SCAN": "under 1e-24", "HISS": "under 1e-24", "r²SCAN": "under 1e-24"}, "in_HSE06": {"coupling_eV_per_u½Å": 0.0048, "coupling_taken_at": "F_O–N_O(+3)", "Sommerfeld_factor_at_300_K": 2.3e-10}}, "agreement_between_methods": {"the_level_lies": {"in the gap's lower half": "HSE06, DD-r²SCAN, HISS and r²SCAN"}, "the_lower_barrier_on_the_curves_is": {"neither, within 0.05 eV or both too high": "HSE06, DD-r²SCAN and HISS", "the electron's": "r²SCAN"}, "the_electron's_capture_is": {"inverted": "HSE06, DD-r²SCAN, HISS and r²SCAN"}, "the_hole's_capture_is": {"not inverted": "HSE06 and r²SCAN", "inverted": "DD-r²SCAN and HISS"}, "range_of_λ_among_the_hybrids_as_percent_of_its_mean": 12}, "atoms_in_HSE06": {"orbital_that_takes_the_carrier": "By Löwdin's projections at x = 0.5 and one k-point, which can make like atoms differ, it has 55% on N1 (mostly p) and 23% on O1 (mostly p), and 1% on the half of the atoms that is furthest from the defect.", "bonds_and_near_distances_that_change_most_Å_from_+3_to_+2": ["In1–N1 2.495 → 2.151", "In7–O1 2.671 → 2.358", "In5–O1 2.543 → 2.291", "N1–O1 1.366 → 1.552", "In1–O1 2.158 → 2.244", "In9–O4 2.198 → 2.137"], "columns": "atom | place at x = 0, in Å from the defect's middle | move to x = 1, in Å | moments at x = 0 and 1, in μB | Bader charges likewise", "nearest_atoms": ["F1 | -1.42 -1.97 -1.11 | 0.00 -0.05 0.02 | 0.01 0.00 | -0.82 -0.82", "N1 | -0.46 0.44 -0.46 | 0.05 0.17 0.06 | 0.61 0.00 | -0.52 -0.93", "O1 | 0.56 0.64 0.43 | 0.19 -0.13 0.20 | 0.24 0.00 | -0.81 -0.94", "In1 | 0.22 2.76 0.17 | -0.06 -0.14 -0.05 | 0.03 0.00 | 1.95 1.94", "In2 | -2.38 -3.06 -2.80 | 0.01 0.00 0.01 | 0.00 0.00 | 2.00 1.99", "In3 | -2.37 -0.40 0.34 | 0.11 0.04 -0.01 | 0.02 0.00 | 1.95 1.93", "In4 | 0.01 -0.47 -2.46 | -0.02 0.06 0.12 | 0.01 0.00 | 1.94 1.92", "In5 | 2.79 -0.53 0.08 | -0.06 0.02 0.01 | 0.00 0.00 | 1.96 1.98", "In6 | 0.31 -2.74 0.27 | 0.01 -0.02 0.01 | 0.00 0.00 | 1.99 1.99", "In7 | 0.46 -0.57 2.81 | 0.04 0.03 -0.08 | 0.00 0.00 | 1.96 1.97", "In8 | 2.87 2.15 2.45 | -0.04 0.00 -0.03 | 0.00 0.00 | 1.93 1.94", "O2 | 1.71 0.94 3.71 | 0.02 0.00 0.02 | 0.00 0.00 | -1.30 -1.30", "O3 | 3.94 0.54 1.55 | 0.00 0.00 0.01 | 0.00 0.00 | -1.30 -1.30", "O4 | 1.78 -1.75 1.53 | 0.04 -0.10 0.01 | 0.01 0.00 | -1.29 -1.30", "O5 | -1.02 3.54 -1.31 | -0.03 0.10 -0.01 | 0.01 0.00 | -1.29 -1.31", "In9 | 2.76 -2.99 3.06 | 0.00 -0.02 0.01 | 0.00 0.00 | 1.98 1.98"]}, "curves_in_HSE06": {"columns": "x | Q in u½Å | the cell's energy in eV above its own minimum, of F_O–N_O(+3) | of F_O–N_O(+2). Brackets mark a point that the curve leaves out, as one charge's electrons are changing their state there or before it, and a dash one that wasn't obtained.", "points": ["-1.83 | -6.66 | 2.519 | –", "-1.28 | -4.67 | 1.367 | –", "-0.80 | -2.92 | 0.576 | (2.676)", "-0.37 | -1.34 | 0.128 | (1.960)", "0.00 | 0.00 | 0.000 | 1.248", "0.25 | 0.91 | 0.064 | 0.765", "0.50 | 1.82 | 0.261 | 0.367", "0.75 | 2.73 | 0.600 | 0.099", "1.00 | 3.64 | 1.084 | 0.000", "1.30 | 4.74 | (1.820) | 0.171", "1.56 | 5.67 | (2.320) | 0.628", "1.81 | 6.58 | – | 1.432", "2.05 | 7.48 | – | 2.639"]}, "host_crystal": {"primitive_cell_Å": ["5.0785 5.0785 5.0785", "5.0785 -5.0785 -5.0785", "-5.0785 5.0785 -5.0785"], "supercell_matrix": [[-1, 1, 0], [-1, -1, -2], [-1, -2, -1]], "nearest_image_Å": 14.4, "means_over_directions_in_r²SCAN": {"optical_permittivity": 4.31, "static_permittivity": 10.5, "mean_longitudinal_optical_phonon_meV": 70}, "masses_of_one_band_and_valley_in_HSE06": {"electron": {"density_of_states": 0.22, "harmonic_mean": 0.22}, "hole": {"density_of_states": 5.0, "harmonic_mean": 4.4}}}, "notes_on_the_results": {"notes_with_values_in_HSE06_unless_they_name_another_method": ["This F_O–N_O(+3) lies 0.04 eV above the lowest that was found at that charge. The level between the two charges' lowest states is at 1.12 eV from the valence band's edge.", "In the search for starts this pair at +3 and +2 lay above its separated parts at every Fermi level, so there it isn't bound, and would last only while they can't move.", "When the lowest F_O–N_O(+3) was given an electron, it relaxed to a state 0.13 eV above the lowest F_O–N_O(+2)."]}, "run_times": ["HSE06 relaxation and search for lower electronic states in our DFT code, 4 runs (160 atoms): 27 to 46 s each on one H100.", "HSE06 in our DFT code: both charges' relaxations, the points of both curves, and the searches for lower electronic states (160 atoms): 243 s on one H100.", "HSE06 relaxation of the perfect supercell, and band edges in the primitive cell, in our DFT code (160 atoms): 18 s on one H200.", "HSE06 electron–phonon couplings with the band edges in our DFT code (160 atoms): 248 s on one H100.", "DD-r²SCAN in our DFT code: both charges' relaxations, the points of both curves, and the searches for lower electronic states (160 atoms): 423 s on one H100.", "DD-r²SCAN relaxation of the perfect supercell, and band edges in the primitive cell, in our DFT code (160 atoms): 16 s on one H100.", "HISS in our DFT code: both charges' relaxations, the points of both curves, and the searches for lower electronic states (160 atoms): 330 s on one H100.", "HISS relaxation of the perfect supercell, and band edges in the primitive cell, in our DFT code (160 atoms): 38 s on one H200.", "r²SCAN in our DFT code: both charges' relaxations, the points of both curves, and the searches for lower electronic states (160 atoms): 2,435 s on 32 vCPUs (Intel Xeon Platinum 8259CL).", "r²SCAN relaxation of the perfect supercell, and band edges in the primitive cell, in our DFT code (160 atoms): 84 s on 32 vCPUs (Intel Xeon)."]}